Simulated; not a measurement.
{"formula": "SrPd2Sb2", "space_group": "P2_1/m", "property": "electric field gradients and quadrupole couplings", "method": {"name": "r²SCAN", "program": "our DFT code", "known_error": "In our tests on 74 crystals, 83 quadrupole couplings of various elements lay typically 10% from the measured ones, and within 25% four times in five, though small ones can be far off."}, "notes": ["The gradients are for atoms at rest. Vzz is the tensor's principal value of largest size. A coupling is the size of eQVzz/h, for the isotope's tabulated quadrupole moment Q (Stone, IAEA, INDC(NDS)-0833, 2021). A site's number counts its element's sites in the structure's order.", "Spin–orbit coupling is left out, which can move the gradients at and beside Sb. In our tests it moved some heavy elements' by next to nothing, and Bi's in Bi₂Se₃ by over half."], "caution": "Some of these results are doubtful; see the notes after them.", "values": {"sites": {"Sr": {"Vzz_1e21_V_per_m2": 1.16, "asymmetry": 0.18, "isotope": "87Sr", "quadrupole_coupling_size_MHz": 8.53, "highest_NQR_line_MHz": 1.42}, "Pd1": {"Vzz_1e21_V_per_m2": -1.56, "asymmetry": 0.08, "isotope": "105Pd", "quadrupole_coupling_size_MHz": 24.8, "highest_NQR_line_MHz": 7.44}, "Pd2": {"Vzz_1e21_V_per_m2": 0.65, "asymmetry": 0.87, "isotope": "105Pd", "quadrupole_coupling_size_MHz": 10.4, "highest_NQR_line_MHz": 2.82}, "Sb1": {"Vzz_1e21_V_per_m2": 3.94, "asymmetry": 0.2, "Vzz_axis": "at 20° to its shortest bond (to Pd)", "isotope": "121Sb", "quadrupole_coupling_size_MHz": 51.7, "highest_NQR_line_MHz": 15.4}, "Sb2": {"Vzz_1e21_V_per_m2": -20.0, "asymmetry": 0.05, "Vzz_axis": "along c", "isotope": "121Sb", "quadrupole_coupling_size_MHz": 263, "highest_NQR_line_MHz": 78.7}}}, "structure": {"cell": {"a": 4.692, "b": 4.673, "c": 10.708, "beta": 90.86}, "sites": [["Sr", "2e", 0.2473, 0.25, 0.2416], ["Pd", "2e", 0.2494, 0.25, 0.6273], ["Pd", "2e", 0.7745, 0.25, 0.0002], ["Sb", "2e", 0.2647, 0.25, 0.8744], ["Sb", "2e", 0.7474, 0.25, 0.5005]], "relaxed_in": "r²SCAN", "starting_structure": "a calculated one from the Alexandria database"}, "ground_state": {"method": "r²SCAN", "program": "our DFT code", "energy_above_hull_meV_per_atom": 0, "magnetic_order": "none"}, "notes_on_the_results": {"notes": ["At Sb1, a coarser mesh of k-points changes the gradient by 7%.", "By Löwdin's projections, Sb1's p orbital along the axis of Vzz holds 1.15 electrons, and the two across it 1.21 each on average; Sb2's p orbital along the axis of Vzz holds 1.29 electrons, and the two across it 1.05 each on average. These counts move charge from anions to cations, so they compare only between sites with like neighbours, and to about 0.03 electron. In our tests such counts followed large changes of a gradient, but not always those of about 10%.", "The gradient at Pd1 and Pd2 is what is left of large parts that cancel. In our repeats of gradients over 0.3 × 10²¹ V/m² that passed our other checks, our DFT code's and VASP's sizes differed by over a quarter at 3 of 36 sites of Pd and 12 of 55 of Pt.", "At Sr, Pd1 and Pd2, a coarser mesh of k-points may change the gradient by up to a quarter, or by 0.04 × 10²¹ V/m² where it is small.", "Where the asymmetry is near 1, Vzz's sign and axis say little."]}, "run_times": {"this_property": ["Our DFT code, r²SCAN single point with electric field gradients, 2 runs (10 atoms): 12 s (756 k-points) and 59 s (1,690 k-points) on 16 vCPUs.", "Our DFT code, r²SCAN single point (10 atoms, 384 k-points): 32 s on 16 vCPUs (Intel Xeon).", "Together these used 27 vCPU-minutes."]}}